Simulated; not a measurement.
{"material": "amorphous Al₅₅Hf₄₀Sr₅ oxide", "nominal_atomic_percent": {"Al": 20.56, "Hf": 14.95, "O": 62.62, "Sr": 1.87}, "how_its_cells_were_made": "The learned potential PET-MAD-S 1.6 cooled 6 melts of about 100 atoms (starting temperature 3900 to 4500 K) at 86 to 98 K/ps, with its pressure corrected to DFT's, to 45% of their starting temperature, and then to 300 K in a few ps. VASP, in r²SCAN+rVV10 without spin, then relaxed each glass's atoms and volume at 0 K. Springs kept the hot anions from pairing. So fast a quench leaves more disorder than a real glass has, and the composition may really crystallise or unmix.", "cell": "Number 1 of 6. One cell's values scatter about the glass's.", "atoms_in_the_cell": {"Al": 20, "Hf": 15, "O": 62, "Sr": 2}, "structure": {"method": "A learned potential's quench, last relaxed in r²SCAN+rVV10 by our DFT code.", "cubic_cell_side_angstrom": 10.566, "positions_angstrom": {"Al": [[2.96, 7.71, 1.81], [3.37, 6.73, 9.68], [9.19, 3.45, 0.11], [0.06, 1.96, 4.86], [7.7, 4.88, 8.34], [9.79, 3.45, 7.31], [3.09, 0.03, 1.74], [5.18, 9.77, 4.06], [4.22, 7.95, 6.4], [9.16, 6.28, 0.36], [10.33, 0.47, 7.29], [1.36, 5.22, 1.0], [4.91, 5.85, 3.9], [0.46, 1.14, 1.58], [3.5, 4.0, 10.3], [4.12, 1.5, 9.63], [0.2, 6.0, 3.87], [9.7, 8.32, 8.69], [4.69, 3.03, 4.91], [9.36, 6.46, 6.17]], "Hf": [[2.08, 9.54, 9.42], [0.02, 8.7, 1.57], [8.01, 7.37, 3.52], [1.53, 6.32, 7.38], [6.4, 5.47, 0.71], [6.41, 9.33, 1.31], [4.48, 0.34, 6.77], [6.31, 8.05, 8.87], [2.16, 3.05, 7.17], [7.8, 4.1, 4.8], [5.97, 2.62, 1.97], [5.17, 5.23, 7.24], [8.58, 0.8, 2.92], [2.43, 3.32, 3.2], [7.59, 9.7, 6.2]], "O": [[3.14, 4.86, 7.27], [2.11, 1.43, 2.22], [6.98, 0.81, 1.6], [8.34, 9.02, 1.92], [5.99, 3.88, 5.69], [9.32, 2.84, 5.67], [0.4, 2.05, 7.73], [3.76, 4.43, 4.29], [0.68, 4.43, 7.27], [5.26, 1.08, 8.39], [2.22, 5.33, 9.89], [10.22, 4.87, 0.5], [8.43, 7.87, 5.55], [0.2, 9.68, 8.33], [2.86, 10.46, 7.85], [1.38, 6.98, 1.37], [4.87, 6.53, 5.61], [0.36, 0.41, 5.65], [8.12, 6.27, 1.76], [3.01, 2.76, 9.04], [4.8, 2.61, 0.28], [8.55, 0.5, 7.28], [0.87, 10.21, 0.36], [5.53, 4.58, 2.25], [4.04, 6.9, 2.83], [5.98, 0.29, 5.28], [8.08, 8.68, 8.15], [6.74, 5.83, 4.04], [9.78, 7.84, 10.41], [6.23, 3.92, 8.33], [4.41, 7.16, 8.23], [1.87, 7.62, 8.93], [1.58, 2.85, 5.04], [3.84, 2.17, 6.18], [10.2, 7.58, 3.24], [10.09, 6.91, 7.75], [6.41, 9.81, 9.98], [2.18, 9.18, 2.42], [8.59, 4.9, 6.77], [10.21, 2.11, 3.16], [6.38, 8.59, 3.54], [8.9, 3.5, 8.88], [4.65, 5.39, 10.17], [7.47, 2.64, 3.47], [1.09, 4.87, 2.92], [10.36, 10.39, 2.59], [4.49, 2.23, 3.36], [7.47, 3.57, 0.67], [9.13, 5.57, 4.35], [6.75, 6.37, 7.74], [4.69, 10.14, 2.38], [3.48, 8.16, 0.17], [5.64, 9.05, 7.12], [0.52, 6.48, 5.52], [6.18, 7.5, 0.36], [8.41, 10.42, 4.54], [3.38, 0.22, 10.56], [3.9, 9.4, 5.21], [7.95, 5.79, 9.82], [2.51, 7.68, 6.4], [9.78, 1.9, 0.58], [2.59, 3.92, 1.26]], "Sr": [[1.36, 9.01, 4.8], [7.38, 1.44, 9.33]]}}, "density": {"method": "The volume that VASP's r²SCAN+rVV10 gave after the learned potential's quench.", "known_error": "It was 4% from the measured density (root mean square) in 45 oxide glasses and dense films.", "g_per_cm3": 6.17}, "thermal_conductivity": {"method": "Calculated by the harmonic theory of Allen and Feldman, in r²SCAN+rVV10 without spin, by our plane-wave PAW DFT code. That relaxed the cell's atoms again at its volume, to 0.003 eV/Å, and found its force constants by perturbation theory, at 500 eV and Γ. They were interpolated to 4×4×4 wavevectors, with the long-ranged forces of the Born charges. A mode's diffusivity sums its couplings to the others by the heat flux, and we gave that sum's delta function a Gaussian's standard deviation of 1.3 meV, which is four spacings of the lower half of the modes. The modes have Bose–Einstein statistics, and the structure is frozen at every temperature. Anharmonicity, the long free paths of sound waves, any electrons' heat and a film's interfaces are left out.", "known_error": "It usually reads low, and it failed its check on films. For about 55 bulk oxide glasses at room temperature, it gave a median 0.8 of the measured value, and 0.65 to 1.1 for eight in ten. About a quarter of those were measured as diffusivities, which we multiplied by our own heat capacities. For 19 oxide and nitride films the median was 0.8 too, but that range was 0.5 to 1.6, and it predicted the changes between one laboratory's films no better than assuming none. In–Zn and In–Ga–Zn oxides read 0.45 to 0.75, and no oxide of Hf or Zr could be checked. Other temperatures are nearly unchecked, and the cold values can be much lower still, as Si₃N₄'s was at 100 K.", "at_300_k_w_per_m_k": 0.866, "along_x_y_and_z_at_300_k_w_per_m_k": [0.808, 0.918, 0.873], "by_temperature_w_per_m_k": {"100 K": 0.369, "150 K": 0.546, "200 K": 0.685, "250 K": 0.789, "300 K": 0.866, "400 K": 0.966, "500 K": 1.02, "600 K": 1.06}}, "dielectric_response": {"method": "Perturbation theory in r²SCAN+rVV10 by our DFT code, on a shifted 2×2×2 mesh, with the ions' part from the harmonic modes at Γ. One soft mode can dominate that part in a cell.", "known_error": "These weren't themselves checked against measurements. In 356 oxide cells both constants were a median 2% above those of a method in VASP, whose static constant erred by about 25% against measured oxides. That one was 1.6 to 1.8 times too high for five of nine films with much La or Zr, and only 0.4 to 0.6 of the four highest measured constants, those of Nb₂O₅, SrTa₂O₆, LaLuO₃ and a bismuth borate.", "electronic_dielectric_constant": 3.49, "static_dielectric_constant": 14.0, "mean_born_charges_e": {"Al": 2.84, "Hf": 4.74, "O": -2.15, "Sr": 2.61}}, "run_times": ["r²SCAN+rVV10 relaxation, perturbation theory with a field and Allen–Feldman sums in our DFT code (99 atoms): 619 s on 16 vCPUs (AMD EPYC)."]}